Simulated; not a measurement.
{"formula": "Ag3RhCl6", "space_group": "P2_1/c", "property": "orbital make-up of the electronic states", "method": {"name": "r²SCAN, with Löwdin's projections of the states", "program": "our DFT code", "known_error": "In our tests on 61 crystals, our DFT code and VASP agreed within 0.05 eV on a centre and 1 point on a share nine times in ten, but another choice of orbitals often changes a share by 10 to 60% of itself, and typically moves a centre by 0.1 eV, or by 0.3 for an early metal's d and 0.7 for a metal's p."}, "notes": ["Our DFT code projects the states on free atoms' orbitals, made orthogonal by Löwdin's method, and our own script averages over energy, so counts and shares are approximate.", "A shell's centre is the mean energy of the middle 80% of its filled states, over all its element's atoms, and its marks are the means around their 10% and 90% points. Its count includes its share of the bonds, so a formally empty shell has one too.", "Energies are from the valence-band top, and states are counted down to −12 eV, or −17 for Cl 3p. A shell may have gaps between its marks, so its centre is a mean and needn't be a level. Weight in a distant band can pull a mark far out, and the centre too.", "The shares of the highest filled and the lowest empty state are means over any states that are degenerate with them. Those within 0.3 eV can differ, since a flatter band nearby can outweigh that state.", "The rest of the states lies in shells that aren't named, such as most elements' outer s, or in no orbital, as between the atoms. Most metals' empty p shells aren't projected on, so their neighbours' counts and shares take in part of that weight.", "The remaining notes are on the crystal's structure and ground state.", "r²SCAN puts Cu's and Ag's filled d levels too high, so such a compound's gap is typically 1 to 2 eV too narrow, and can close."], "structure": {"cell": {"a": 6.543, "b": 6.718, "c": 11.736, "beta": 124.37}, "sites": [["Ag", "2a", 0, 0, 0], ["Ag", "4e", 0.2677, 0.0754, 0.742], ["Rh", "2d", 0.5, 0, 0.5], ["Cl", "4e", 0.1453, 0.058, 0.2752], ["Cl", "4e", 0.2645, 0.6732, 0.0622], ["Cl", "4e", 0.4156, 0.2022, 0.0735]], "relaxed_in": "r²SCAN", "starting_structure": "a calculated one from the Alexandria database"}, "values": {"filled_shells": {"Ag 4d": {"electrons_per_atom": 9.9, "centre_eV": -2.11, "lower_mark_eV": -3.7, "upper_mark_eV": -0.9}, "Rh 4d": {"electrons_per_atom": 7.6, "centre_eV": -2.41, "lower_mark_eV": -5.2, "upper_mark_eV": -0.4}, "Cl 3p": {"electrons_per_atom": 5.4, "centre_eV": -3.27, "lower_mark_eV": -5.1, "upper_mark_eV": -0.8}}, "shares_within_0.3_eV_of_the_valence_band_top_percent": {"Cl 3p": 44, "Ag 4d": 28, "Rh 4d": 27, "the rest": 2}, "shares_within_0.3_eV_of_the_conduction_band_bottom_percent": {"Rh 4d": 50, "Cl 3p": 37, "Ag 4d": 2, "the rest": 12}, "shares_of_the_highest_filled_state_percent": {"Cl 3p": 44, "Rh 4d": 32, "Ag 4d": 23, "the rest": 1}, "shares_of_the_lowest_empty_state_percent": {"Rh 4d": 50, "Cl 3p": 34, "Ag 4d": 1, "the rest": 15}}, "ground_state": {"method": "r²SCAN", "program": "our DFT code", "energy_above_hull_meV_per_atom": 14, "magnetic_order": "none"}, "run_times": {"this_property": ["Our DFT code, r²SCAN single point with density of states (20 atoms, 48 k-points, 486-point k-mesh for the density of states): 96 s on 16 vCPUs (Intel Xeon)."]}}